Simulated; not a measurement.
{"molecule": "Nb(O)H3", "what": "The cross section and rate for the ionisation of trihydridooxoniobium by electrons, with its polarisability, in the gas", "formula": "H3NbO", "about": "Each species is calculated as one molecule in vacuum, in its lowest form found. Molecules are chosen to fill series, and some have never been made.", "series": ["The ions of M(O)H3, in the gas", "The ions of Nb(O)X3, in the gas", "The ions of Nb(O)Hₙ, in the gas"], "method": {"structure": "The lowest form found of the neutral, a singlet, from starts that the learned potential OrbMol-v2 proposed. It was relaxed in ωB97X-D3(BJ), in PySCF.", "cross_section": "The binary-encounter-Bethe (BEB) model of Kim and Rudd (Phys. Rev. A 50, 3954), a formula with no fitted constant, on the binding and kinetic energies of Hartree–Fock orbitals from PySCF 2.15.1. Those are in def2-TZVP. The level with the largest share (100%) of the orbital that ωB97X-D3(BJ)'s ion lacks is moved to ωB97M-V's vertical ionisation energy, as is any that lies above that, and the others keep Hartree–Fock's energies, which are often too deep. The rates depend strongly on those levels, so they're rougher than the peak. It's the total over all the ions that a collision gives, but leaves out excitation followed by autoionisation. Orbitals of like energies are listed together. Atoms beyond Ne have that basis uncontracted, and SBKJC core potentials, after Huo and Kim (Chem. Phys. Lett. 319, 576). Ionisation from those cores is left out.", "on_G₀W₀'s_levels": "The same sum, on ωB97X-D3(BJ)'s orbitals in that basis, with their binding energies from PySCF's G₀W₀ (density-fitted, by analytic continuation), and with no level moved. Each estimates a band of the photoelectron spectrum, without spin–orbit coupling, though beyond about 20 eV a real band often breaks up into satellites. Levels that DFT puts deeper than 40 eV only keep DFT's energies, and are marked so. A level's make-up is Löwdin's, in the free atoms' orbitals.", "dipole_and_polarisability": "ωB97M-V without its VV10 term, in PySCF, with all electrons in x2c-TZVPPall and diffuse functions. The polarisability is the electronic part alone, from the dipole in small static fields."}, "checks_against_measurements": ["On 1 measured peak cross section of a transition metal's compound, BEB on Hartree–Fock's levels is off by 0.30 Å² (2.0%), but that is too few to judge. BEB on G₀W₀'s levels is off by 9.7%.", "The rates, and the cross sections away from the peak, aren't checked.", "On 23 measured first photoelectron bands of transition metals' compounds (mostly closed shells), G₀W₀ is off by a mean of 0.25 eV (2.6%) and at most 0.7 eV, which passes the limit of 5% that was set beforehand. Their deeper levels aren't checked.", "On 16 measured polarisabilities (of hydrides, halides, three metallocenes and OsO4), ωB97M-V is off by a mean of 0.31 Å³ (3.6%), which passes the limit of 6% that was set beforehand, as do its trends. It had no case like this one, so this counts as unchecked."], "vertical_ionisation_energy_eV": {"ωB97M-V": 11.73, "PBE0-D3(BJ)": 11.45, "r²SCAN-D4": 11.3, "B2GP-PLYP-D3(BJ)": 11.48, "CCSD(T)": 11.53}, "Hartree–Fock_orbitals_[binding_eV,kinetic_eV,electrons]": [[12.7, 25.0, 4, "moved to the ionisation energy"], [13.1, 19.3, 2], [14.6, 52.2, 4], [15.1, 61.9, 2], [33.0, 83.0, 2], [48.1, 45.9, 4], [49.7, 45.6, 2], [77.9, 31.0, 2], [560.2, 794.6, 2]], "BEB_cross_section_Å²": {"12 eV": 0.0529, "15 eV": 0.883, "20 eV": 2.7, "30 eV": 4.95, "50 eV": 6.58, "70 eV": 6.97, "100 eV": 6.83, "200 eV": 5.51, "500 eV": 3.3, "1000 eV": 2.02}, "its_peak": {"eV": 76, "Å²": 6.98}, "BEB_rate_coefficient_for_Maxwellian_electrons_m³_per_s": {"kT = 2 eV": {"value": 1.2e-16, "with_the_methods'_highest_and_lowest_ionisation_energies": [1.2e-16, 1.4e-16]}, "kT = 3 eV": {"value": 1.2e-15, "with_the_methods'_highest_and_lowest_ionisation_energies": [1.2e-15, 1.4e-15]}, "kT = 5 eV": {"value": 9e-15, "with_the_methods'_highest_and_lowest_ionisation_energies": [9e-15, 9.8e-15]}, "kT = 10 eV": {"value": 4.9e-14, "with_the_methods'_highest_and_lowest_ionisation_energies": [4.9e-14, 5.2e-14]}}, "on_G₀W₀'s_levels": {"G₀W₀_levels_[binding_eV,kinetic_eV,electrons,make-up]": [[11.7, 26.1, 4, "59% H 1s, 31% Nb 4d"], [12.2, 21.9, 2, "58% H 1s, 20% Nb 5s"], [13.4, 54.1, 4, "68% O 2p, 29% Nb 4d"], [13.5, 60.7, 2, "58% O 2p, 25% Nb 4d"], [27.9, 85.0, 2, "80% O 2s"], [42.8, 45.6, 4, "98% Nb 4p", "DFT's"], [44.0, 45.3, 2, "90% Nb 4p", "DFT's"], [68.3, 31.1, 2, "96% Nb 4s", "DFT's"], [523.9, 793.8, 2, "100% O 1s", "DFT's"]], "BEB_cross_section_Å²": {"12 eV": 0.0587, "15 eV": 1.17, "20 eV": 3.12, "30 eV": 5.46, "50 eV": 7.2, "70 eV": 7.6, "100 eV": 7.44, "200 eV": 6.0, "500 eV": 3.58, "1000 eV": 2.19}, "its_peak": {"eV": 76, "Å²": 7.62}, "BEB_rate_coefficient_for_Maxwellian_electrons_m³_per_s": {"kT = 2 eV": 1.4e-16, "kT = 3 eV": 1.4e-15, "kT = 5 eV": 1e-14, "kT = 10 eV": 5.5e-14}, "agreement": "Its first level, at 11.70 eV, is within 1% of ωB97M-V's vertical ionisation energy. Its peak is 9% above that on Hartree–Fock's levels, and its rate at kT = 3 eV is 20% above theirs."}, "in_ωB97M-V": {"dipole_moment_D": 2.3, "mean_polarisability_Å³": 7.22}, "atoms_in_ωB97X-D3(BJ)_Å": "Nb 0.000 0.000 0.000; O 0.412 -1.614 -0.013; H 0.101 0.477 -1.704; H 1.225 0.743 1.043; H -1.641 0.013 0.670", "run_times": ["ωB97X-D3(BJ) relaxations of a neutral species, with its vibrations, and its single points in four functionals and with spin–orbit coupling, and its ions at that structure, its Hartree–Fock orbitals and its dipole in small fields, in PySCF (5 atoms): 194 s on 4 vCPUs (AMD EPYC).", "ωB97X-D3(BJ) single points of a neutral and its cation, with the neutral's Hartree–Fock orbitals and G0W0 levels, in PySCF (5 atoms): 16 s on 4 vCPUs (AMD EPYC)."]}